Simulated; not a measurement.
{"formula": "Mg3MnI8", "space_group": "R-3m", "property": "relaxed structure and formation energy", "method": {"name": "r²SCAN+U+rVV10 (U = 1.7 eV on Mn)", "program": "our DFT code", "known_error": "On oxides and halides with a U in our tests, it missed measured formation enthalpies by 0.03 eV per atom and volumes by 2% on average. Its competing phases and elements may have used any of our builds. Put on one zero, their energies agreed within 0.13 meV per atom in nine of ten, but about one magnetic run in fifty ended in another state."}, "notes": ["A learned potential took the relaxation's first steps, and DFT finished it. No distortion of lower symmetry was looked for, except any that an order of spins or orbitals brings, so the crystal may be unstable against one.", "The values with spin–orbit coupling rest on a further run, with no atom moved and the spins started along c. All the others leave it out. In our tests on six compounds, our DFT code and VASP differed by 0.01 eV per atom on average in the coupling's effect on the formation energy.", "The hull is built from a list of measured and predicted phases of these elements, in the same method. Most of those were relaxed by a learned potential and then loosely by DFT, which in a few left the potential's cell as it was.", "The energies of the metals with a U, and of O₂, F₂ and Cl₂, each have a shift that is fitted to measured formation enthalpies.", "A label such as I1 counts that element's sites, in the structure's order.", "The formation energy is relative to hcp Mg, Mn's fitted energy and solid I₂.", "Its gap is called direct or indirect in the zone of the magnetic cell, which is twice as large as the crystal's primitive cell and folds its bands.", "In our tests on five chlorides and bromides, the gap in r²SCAN with a U was up to 1.5 eV too narrow.", "r²SCAN+U+rVV10 can choose the wrong magnetic order, or give one to a crystal that really has none."], "values": {"formation_energy_eV_per_atom": -1.128, "energy_above_hull_meV_per_atom": 1, "band_gap_eV": 3.31, "gap_is_direct": true, "least_direct_gap_eV": 3.31, "density_g_per_cm3": 4.61, "volume_Å3_per_atom": 34.29, "magnetic_order": "antiferromagnetic", "kind_of_order_is_decided_in_this_method": true, "net_moment_μB_per_formula_unit": 0.0, "formation_energy_with_spin_orbit_eV_per_atom": -1.11, "band_gap_with_spin_orbit_eV": 3.24, "dimensions_of_bonding": 2, "is_polar": false, "nearest_neighbours_Å": {"Mg–I": 2.92, "Mn–I": 2.92}, "neighbours": {"Mg": "6 I at 2.92 Å [MgI₆ octahedron]", "Mn": "6 I at 2.92 Å [MnI₆ octahedron]", "I1": "3 Mg at 2.92 Å", "I2": "1 Mn at 2.92 Å and 2 Mg at 2.92 Å"}, "lowest_mixture_of_other_formulas": [{"formula": "MgI2", "space_group": "P-3m1", "share_of_atoms": 0.7, "formation_energy_eV_per_atom": -1.223, "structure_is_from": "the Materials Project"}, {"formula": "MgMn5I12", "space_group": "C2/m", "share_of_atoms": 0.3, "formation_energy_eV_per_atom": -0.91, "structure_is_by_analogy": true}], "energy_above_that_mixture_meV_per_atom": 1}, "structure": {"cell": {"a": 8.302, "c": 20.682}, "sites": [["Mg", "9d", 0.5, 0, 0.5], ["Mn", "3b", 0, 0, 0.5], ["I", "6c", 0, 0, 0.2474], ["I", "18h", 0.1666, 0.8334, 0.5807]], "relaxed_in": "r²SCAN+U+rVV10 (U = 1.7 eV on Mn)", "before_relaxation": {"source": "a calculated one from the Alexandria database", "space_group": "C2/m", "cell": {"a": 14.523, "b": 8.387, "c": 9.209, "beta": 122.47}, "sites": [["Mg", "2a", 0, 0, 0], ["Mg", "4e", 0.25, 0.25, 0], ["Mn", "2b", 0, 0.5, 0], ["I", "4i", 0.2403, 0, 0.2159], ["I", "4i", 0.2616, 0, 0.7855], ["I", "8j", 0.0098, 0.2518, 0.7858]]}}, "notes_on_the_results": {"notes": ["The crystal's relaxation began in space group C2/m with 12 atoms in the primitive cell, and ended within 0.03 Å of the higher symmetry of space group R-3m.", "Through its 6 I, Mg shares edges with 4 Mg and 2 Mn. Through its 6 I, Mn shares edges with 6 Mg.", "The strongest bonds, judged by their lengths, form layers, and the shortest contact between those is I–I at 4.29 Å.", "Another structure of this formula, one from Alexandria in space group C2/m, is level with the crystal, and has nearly the same volume.", "The spins lie 8.3 Å or more apart and hardly couple, so they would be paramagnetic at all but the lowest temperatures.", "Occupations of the d shells' natural orbitals, out of 1 for each spin, with U = 1.7 eV on Mn: Mn, majority 1.00 × 5 and minority 0.11 × 2, 0.02 × 3."]}, "run_times": {"relaxation_and_ground_state": ["The learned potential PET-OMat, first guess at the structure, which DFT may not use (12 atoms): 9 s on 4 vCPUs (AMD EPYC).", "Our DFT code, r²SCAN+U+rVV10 single point, 4 runs (12 atoms, spin-polarised): from 9 s (24 k-points) to 27 s (30 k-points, light settings) on 4 vCPUs, summing to 80 s.", "Our DFT code, r²SCAN+U+rVV10 single point, 9 runs (spin-polarised, light settings): from 6 s (24 atoms, 8 k-points) to 21 s (12 atoms, 48 k-points) on 16 vCPUs, summing to 99 s.", "Our DFT code, r²SCAN+U+rVV10 relaxation, 6 runs (spin-polarised): from 11 s (12 atoms, 105 k-points, 2 steps) to 82 s (24 atoms, 60 k-points, 2 steps) on 16 vCPUs, summing to 2.7 min.", "Our DFT code, r²SCAN+U+rVV10 single point with band energies, 3 runs (24 atoms, spin-polarised): from 18 s (8 k-points, bands at 13 k-points) to 60 s (60 k-points, bands at 58 k-points) on 16 vCPUs (AMD EPYC), summing to 1.9 min.", "Our DFT code, r²SCAN+U+rVV10+SOC single point with band energies (24 atoms, 8 k-points, bands at 13 k-points): 64 s on 16 vCPUs (AMD EPYC).", "Together these used 2.0 vCPU-hours."]}}